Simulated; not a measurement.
{"series": "dissociative adsorption, as the strain changes (reaction: Si₂H₆(g) → Si₂H₅* + H*; crystal: Si₀.₅Ge₀.₅; face: (001)-2×1; cover of the other sites: none; at the two atoms of one dimer (bare Si and bare Si))", "what_changes": "the strain", "about": "These values are gathered from the members' own records, and the series may have further members that aren't given here. A pair of members is compared in the methods that have both. The methods disagree on it if two put it in opposite orders, each by more than any stated margin, and it's otherwise too close to tell if one is within that margin. Signs are counted likewise. A percentage is null where the mean size is within the margin. Agreement between methods doesn't show that they're right.", "quantities": [{"quantity": "the barrier from the lowest earlier minimum on the surface to the saddle, in eV", "methods_and_checks": ["Plane-wave PAW DFT on slabs in the DFT code, with no zero-point terms. A learned potential proposed the structures, r²SCAN+rVV10 converged them, and any other method is a single point on those. This sort of step missed our check against measurements. Against 3 measured activation energies of hydrides' and HCl's sticking on Si(001) and Ge(001), with zero-point terms added and the lowest of our mechanisms for each, r²SCAN+rVV10 was off by 0.33 eV on average (98% of their mean size), and too low in each. On the same structures the error was 0.26 eV (77%) in HSE06-D3(BJ), 0.21 eV (62%) in rev-vdW-DF2, 0.19 eV (57%) in RPBE. An apparent activation energy of sticking is only a rough measure of the saddle's energy from the gas. RPBE has no dispersion term, so can put a state that dispersion binds, as it does a large adsorbed molecule, far too high. The methods' agreement is therefore also counted without it."], "members": [{"member": "that of growth on Si", "r²SCAN+rVV10": 0.15, "HSE06-D3(BJ)": 0.19, "rev-vdW-DF2": 0.23, "RPBE": 0.29}, {"member": "none", "note": "Its own record lists a doubt.", "r²SCAN+rVV10": 0.27, "HSE06-D3(BJ)": 0.33, "rev-vdW-DF2": 0.34, "RPBE": 0.14}], "agreement": {"margin": 0.03, "all methods but RPBE": {"on_each_member's_sign": {"agree": 2, "disagree": 0}, "on_each_pair's_order": {"agree": 1, "disagree": 0}}, "all methods": {"on_each_member's_sign": {"agree": 2, "disagree": 0}, "on_each_pair's_order": {"agree": 0, "disagree": 1}}, "HSE06-D3(BJ) against r²SCAN+rVV10": {"on_each_member's_sign": {"agree": 2, "disagree": 0}, "on_each_pair's_order": {"agree": 1, "disagree": 0}, "mean_difference": 0.05, "mean_absolute_difference_as_percent_of_the_mean_size": 23.8, "mean_absolute_difference_in_changes_between_members_as_percent_of_their_mean_size": 16.7}, "rev-vdW-DF2 against r²SCAN+rVV10": {"on_each_member's_sign": {"agree": 2, "disagree": 0}, "on_each_pair's_order": {"agree": 1, "disagree": 0}, "mean_difference": 0.075, "mean_absolute_difference_as_percent_of_the_mean_size": 35.7, "mean_absolute_difference_in_changes_between_members_as_percent_of_their_mean_size": 8.3}, "RPBE against r²SCAN+rVV10": {"on_each_member's_sign": {"agree": 2, "disagree": 0}, "on_each_pair's_order": {"agree": 0, "disagree": 1}, "mean_difference": 0.005, "mean_absolute_difference_as_percent_of_the_mean_size": 64.3, "mean_absolute_difference_in_changes_between_members_as_percent_of_their_mean_size": 225.0}}}, {"quantity": "the largest rise on the whole way from the reactants to the products, any desorption included, in eV", "methods_and_checks": ["Plane-wave PAW DFT on slabs in the DFT code, with no zero-point terms. A learned potential proposed the structures, r²SCAN+rVV10 converged them, and any other method is a single point on those. This sort of step missed our check against measurements. Against 3 measured activation energies of hydrides' and HCl's sticking on Si(001) and Ge(001), with zero-point terms added and the lowest of our mechanisms for each, r²SCAN+rVV10 was off by 0.33 eV on average (98% of their mean size), and too low in each. On the same structures the error was 0.26 eV (77%) in HSE06-D3(BJ), 0.21 eV (62%) in rev-vdW-DF2, 0.19 eV (57%) in RPBE. An apparent activation energy of sticking is only a rough measure of the saddle's energy from the gas. RPBE has no dispersion term, so can put a state that dispersion binds, as it does a large adsorbed molecule, far too high. The methods' agreement is therefore also counted without it."], "members": [{"member": "that of growth on Si", "r²SCAN+rVV10": 0.15, "HSE06-D3(BJ)": 0.19, "rev-vdW-DF2": 0.23, "RPBE": 0.39}, {"member": "none", "note": "Its own record lists a doubt.", "r²SCAN+rVV10": 0.27, "HSE06-D3(BJ)": 0.33, "rev-vdW-DF2": 0.34, "RPBE": 0.32}], "agreement": {"margin": 0.03, "all methods but RPBE": {"on_each_member's_sign": {"agree": 2, "disagree": 0}, "on_each_pair's_order": {"agree": 1, "disagree": 0}}, "all methods": {"on_each_member's_sign": {"agree": 2, "disagree": 0}, "on_each_pair's_order": {"agree": 0, "disagree": 1}}, "HSE06-D3(BJ) against r²SCAN+rVV10": {"on_each_member's_sign": {"agree": 2, "disagree": 0}, "on_each_pair's_order": {"agree": 1, "disagree": 0}, "mean_difference": 0.05, "mean_absolute_difference_as_percent_of_the_mean_size": 23.8, "mean_absolute_difference_in_changes_between_members_as_percent_of_their_mean_size": 16.7}, "rev-vdW-DF2 against r²SCAN+rVV10": {"on_each_member's_sign": {"agree": 2, "disagree": 0}, "on_each_pair's_order": {"agree": 1, "disagree": 0}, "mean_difference": 0.075, "mean_absolute_difference_as_percent_of_the_mean_size": 35.7, "mean_absolute_difference_in_changes_between_members_as_percent_of_their_mean_size": 8.3}, "RPBE against r²SCAN+rVV10": {"on_each_member's_sign": {"agree": 2, "disagree": 0}, "on_each_pair's_order": {"agree": 0, "disagree": 1}, "mean_difference": 0.145, "mean_absolute_difference_as_percent_of_the_mean_size": 69.0, "mean_absolute_difference_in_changes_between_members_as_percent_of_their_mean_size": 158.3}}}, {"quantity": "the saddle's energy from the gas, in eV", "methods_and_checks": ["Plane-wave PAW DFT on slabs in the DFT code, with no zero-point terms. A learned potential proposed the structures, r²SCAN+rVV10 converged them, and any other method is a single point on those. This sort of step missed our check against measurements. Against 3 measured activation energies of hydrides' and HCl's sticking on Si(001) and Ge(001), with zero-point terms added and the lowest of our mechanisms for each, r²SCAN+rVV10 was off by 0.33 eV on average (98% of their mean size), and too low in each. On the same structures the error was 0.26 eV (77%) in HSE06-D3(BJ), 0.21 eV (62%) in rev-vdW-DF2, 0.19 eV (57%) in RPBE. An apparent activation energy of sticking is only a rough measure of the saddle's energy from the gas. RPBE has no dispersion term, so can put a state that dispersion binds, as it does a large adsorbed molecule, far too high. The methods' agreement is therefore also counted without it."], "members": [{"member": "that of growth on Si", "r²SCAN+rVV10": -0.46, "HSE06-D3(BJ)": -0.58, "rev-vdW-DF2": -0.29, "RPBE": 0.39}, {"member": "none", "note": "Its own record lists a doubt.", "r²SCAN+rVV10": -0.38, "HSE06-D3(BJ)": -0.5, "rev-vdW-DF2": -0.23, "RPBE": 0.32}], "agreement": {"margin": 0.03, "all methods but RPBE": {"on_each_member's_sign": {"agree": 2, "disagree": 0}, "on_each_pair's_order": {"agree": 1, "disagree": 0}}, "all methods": {"on_each_member's_sign": {"agree": 0, "disagree": 2}, "on_each_pair's_order": {"agree": 0, "disagree": 1}}, "HSE06-D3(BJ) against r²SCAN+rVV10": {"on_each_member's_sign": {"agree": 2, "disagree": 0}, "on_each_pair's_order": {"agree": 1, "disagree": 0}, "mean_difference": -0.12, "mean_absolute_difference_as_percent_of_the_mean_size": 28.6, "mean_absolute_difference_in_changes_between_members_as_percent_of_their_mean_size": 0.0}, "rev-vdW-DF2 against r²SCAN+rVV10": {"on_each_member's_sign": {"agree": 2, "disagree": 0}, "on_each_pair's_order": {"agree": 1, "disagree": 0}, "mean_difference": 0.16, "mean_absolute_difference_as_percent_of_the_mean_size": 38.1, "mean_absolute_difference_in_changes_between_members_as_percent_of_their_mean_size": 25.0}, "RPBE against r²SCAN+rVV10": {"on_each_member's_sign": {"agree": 0, "disagree": 2}, "on_each_pair's_order": {"agree": 0, "disagree": 1}, "mean_difference": 0.775, "mean_absolute_difference_as_percent_of_the_mean_size": 184.5, "mean_absolute_difference_in_changes_between_members_as_percent_of_their_mean_size": 187.5}}}, {"quantity": "the adsorption energy, in eV", "methods_and_checks": ["Plane-wave PAW DFT on slabs in the DFT code, with no zero-point terms. A learned potential proposed the structures, r²SCAN+rVV10 converged them, and any other method is a single point on those. This sort of step missed our check against measurements. Against 3 measured activation energies of hydrides' and HCl's sticking on Si(001) and Ge(001), with zero-point terms added and the lowest of our mechanisms for each, r²SCAN+rVV10 was off by 0.33 eV on average (98% of their mean size), and too low in each. On the same structures the error was 0.26 eV (77%) in HSE06-D3(BJ), 0.21 eV (62%) in rev-vdW-DF2, 0.19 eV (57%) in RPBE. An apparent activation energy of sticking is only a rough measure of the saddle's energy from the gas. RPBE has no dispersion term, so can put a state that dispersion binds, as it does a large adsorbed molecule, far too high. The methods' agreement is therefore also counted without it."], "members": [{"member": "that of growth on Si", "r²SCAN+rVV10": -0.6, "HSE06-D3(BJ)": -0.77, "rev-vdW-DF2": -0.51, "RPBE": 0.1}, {"member": "none", "note": "Its own record lists a doubt.", "r²SCAN+rVV10": -0.65, "HSE06-D3(BJ)": -0.83, "rev-vdW-DF2": -0.57, "RPBE": 0.18}], "agreement": {"margin": 0.03, "all methods but RPBE": {"on_each_member's_sign": {"agree": 2, "disagree": 0}, "on_each_pair's_order": {"agree": 1, "disagree": 0}}, "all methods": {"on_each_member's_sign": {"agree": 0, "disagree": 2}, "on_each_pair's_order": {"agree": 0, "disagree": 1}}, "HSE06-D3(BJ) against r²SCAN+rVV10": {"on_each_member's_sign": {"agree": 2, "disagree": 0}, "on_each_pair's_order": {"agree": 1, "disagree": 0}, "mean_difference": -0.175, "mean_absolute_difference_as_percent_of_the_mean_size": 28.0, "mean_absolute_difference_in_changes_between_members_as_percent_of_their_mean_size": 20.0}, "rev-vdW-DF2 against r²SCAN+rVV10": {"on_each_member's_sign": {"agree": 2, "disagree": 0}, "on_each_pair's_order": {"agree": 1, "disagree": 0}, "mean_difference": 0.085, "mean_absolute_difference_as_percent_of_the_mean_size": 13.6, "mean_absolute_difference_in_changes_between_members_as_percent_of_their_mean_size": 20.0}, "RPBE against r²SCAN+rVV10": {"on_each_member's_sign": {"agree": 0, "disagree": 2}, "on_each_pair's_order": {"agree": 0, "disagree": 1}, "mean_difference": 0.765, "mean_absolute_difference_as_percent_of_the_mean_size": 122.4, "mean_absolute_difference_in_changes_between_members_as_percent_of_their_mean_size": 260.0}}}, {"quantity": "the reaction energy, in eV", "methods_and_checks": ["Plane-wave PAW DFT on slabs in the DFT code, with no zero-point terms. A learned potential proposed the structures, r²SCAN+rVV10 converged them, and any other method is a single point on those. This sort of step missed our check against measurements. Against 3 measured activation energies of hydrides' and HCl's sticking on Si(001) and Ge(001), with zero-point terms added and the lowest of our mechanisms for each, r²SCAN+rVV10 was off by 0.33 eV on average (98% of their mean size), and too low in each. On the same structures the error was 0.26 eV (77%) in HSE06-D3(BJ), 0.21 eV (62%) in rev-vdW-DF2, 0.19 eV (57%) in RPBE. An apparent activation energy of sticking is only a rough measure of the saddle's energy from the gas. RPBE has no dispersion term, so can put a state that dispersion binds, as it does a large adsorbed molecule, far too high. The methods' agreement is therefore also counted without it."], "members": [{"member": "that of growth on Si", "r²SCAN+rVV10": -2.55, "HSE06-D3(BJ)": -2.69, "rev-vdW-DF2": -2.23, "RPBE": -1.5}, {"member": "none", "note": "Its own record lists a doubt.", "r²SCAN+rVV10": -2.57, "HSE06-D3(BJ)": -2.7, "rev-vdW-DF2": -2.26, "RPBE": -1.55}], "agreement": {"margin": 0.03, "all methods but RPBE": {"on_each_member's_sign": {"agree": 2, "disagree": 0}, "on_each_pair's_order": {"agree": 0, "disagree": 0, "too_close_to_tell": 1}}, "all methods": {"on_each_member's_sign": {"agree": 2, "disagree": 0}, "on_each_pair's_order": {"agree": 0, "disagree": 0, "too_close_to_tell": 1}}, "HSE06-D3(BJ) against r²SCAN+rVV10": {"on_each_member's_sign": {"agree": 2, "disagree": 0}, "on_each_pair's_order": {"agree": 0, "disagree": 0, "too_close_to_tell": 1}, "mean_difference": -0.135, "mean_absolute_difference_as_percent_of_the_mean_size": 5.3, "mean_absolute_difference_in_changes_between_members_as_percent_of_their_mean_size": null}, "rev-vdW-DF2 against r²SCAN+rVV10": {"on_each_member's_sign": {"agree": 2, "disagree": 0}, "on_each_pair's_order": {"agree": 0, "disagree": 0, "too_close_to_tell": 1}, "mean_difference": 0.315, "mean_absolute_difference_as_percent_of_the_mean_size": 12.3, "mean_absolute_difference_in_changes_between_members_as_percent_of_their_mean_size": null}, "RPBE against r²SCAN+rVV10": {"on_each_member's_sign": {"agree": 2, "disagree": 0}, "on_each_pair's_order": {"agree": 0, "disagree": 0, "too_close_to_tell": 1}, "mean_difference": 1.03, "mean_absolute_difference_as_percent_of_the_mean_size": 40.4, "mean_absolute_difference_in_changes_between_members_as_percent_of_their_mean_size": null}}}]}